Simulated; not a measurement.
{"material": "amorphous Hf₀.₅La₀.₅O₁.₂₇N₀.₃₂ on InSb", "family": "amorphous insulators on silicon, germanium and other cubic channels", "design": {"channel": "InSb", "host": "La", "guest": "Hf", "share": 0.5, "nitrogen": 0.2}, "what": "band alignment of amorphous Hf₀.₅La₀.₅O₁.₂₇N₀.₃₂ and InSb(001), as the mean of 10 stacks", "method": "A stack is periodic, with two abrupt interfaces on InSb(001), and has no native oxide, interlayer, hydrogen or fixed charge. Both of the channel's faces end in In. The insulator has just enough extra anions to take the electrons of the faces' cut bonds. The insulator was melted and quenched between the faces by the learned potential PET-MAD, with every mass set to 25 u, under restraints that keep the channel whole, its back bonds free of anions, the anions apart and the film unpolarised. Then r²SCAN relaxed it for up to about eight steps at one k-point, with the channel's inner planes held, and lined up the two sides by the potentials at their atoms. The insulator's edges are medians over 6 cells of the glass alone, which PET-MAD quenched and r²SCAN relaxed. They are from PBE0 with 1/ε∞ of exact exchange, in one snapshot of PET-MAD's zero-point and 300 K vibrations. The channel's edges are HSE06's at r²SCAN's lattice, with the valence edge raised as spin–orbit coupling raises r²SCAN's. The code is our DFT code, but for the channel's lattice and spin–orbit shift and the glass's ε∞, which are VASP's. The optical permittivity is from r²SCAN in VASP.", "check_against_measurements": {"summary": "This method failed its check, against internal photoemission from one group on 12 channels and photoemission from seven groups on silicon. Between channels, a change in the insulator's conduction edge over the channel's valence edge was 0.68 eV off (root mean square), where 0.5 was allowed and predicting no change gives 0.70. A change of insulator was 0.69 eV off for electrons, against 0.64, and 0.87 for holes, against 0.92. Without silica, both were about twice as far off as predicting no change. Against internal photoemission, the conduction edges of insulators other than silica lay 0.5 eV too low on silicon, on average, and 0.5 eV too high on germanium. Barriers for holes were 0.7 eV too high on average, and Al₂O₃'s and HfO₂'s on silicon 0.9 to 2.3 eV too high. Nine of the alloy channels weren't compared, SiGe among them. The channel's gap, which the barrier for electrons subtracts, is unchecked, as are the density, the permittivity and the bonds.", "properties": {}}, "caveats": ["The potential feels no long-range field, and it sets where the ions near the interface end up, and so the interface's dipole. Melting eight pairs again in r²SCAN moved their mean barriers by up to 0.7 eV, and the standard errors leave that out.", "A stack has a gap if r²SCAN gives it over 0.3 eV at its one k-point. The others are averaged in, and the mean is unsound if they are the majority.", "By our own rule, a cell is partly crystallised if its cations' strongest Bragg peak is over half a perfect crystal's. Glassy ones have 0.15 to 0.4 of it, and some lie between.", "The hybrid's gaps of these glasses can miss those of real films by about 2 eV either way. Silica's is 9.9 eV against a measured 8.9 (Afanas'ev and Stesmans, 2000)."], "caution": "Some of these results are doubtful; see the notes after them.", "percent_of_stacks_with_a_gap": 90.0, "channel_gap_ev": 0.017, "values": {"electron_barrier_ev": 2.874, "hole_barrier_ev": 1.534, "insulator_gap_ev": 4.425, "density_g_cm3": 7.418, "optical_permittivity": 4.586}, "standard_errors_of_sampling": {"electron_barrier_ev": 0.084, "hole_barrier_ev": 0.116, "insulator_gap_ev": 0.121, "density_g_cm3": 0.076, "optical_permittivity": 0.064}, "standard_deviation_between_stacks_ev": 0.233, "with_the_glass_edges_from": {"r2scan": {"electron_barrier_ev": 2.397, "hole_barrier_ev": 0.858}, "hse06": {"electron_barrier_ev": 2.713, "hole_barrier_ev": 1.353}, "dielectric_dependent_pbe0_at_rest": {"electron_barrier_ev": 2.972, "hole_barrier_ev": 1.58}}, "partly_crystallised_but_counted_with_the_rest": {"stacks": "0 of 10", "cells_of_the_glass": "0 of 6"}, "definitions": "The barrier for holes is the channel's valence edge less the insulator's, and that for electrons is the insulator's conduction edge less the channel's. By our own rule, the glass's valence edge passes over one filled level for every 20 anions, which in oxides usually puts it 0.2 to 0.7 eV under the highest, and with nitrogen can put it further. Its conduction edge passes over up to as many empty levels that are spread over fewer than ten atoms.", "notes_on_the_results": {"caveats": ["The channel has next to no gap in this calculation, and any that the real one has would lower the barrier for electrons."]}, "run_times": ["r²SCAN and HSE06 on the channel's crystal in our DFT code (8 atoms): 59 s on 16 vCPUs (AMD EPYC).", "melt, quench and vibrations of the glass with PET-MAD, 6 runs (98 atoms): 749 to 2,158 s each on 4 vCPUs (AMD EPYC, Intel Xeon).", "r²SCAN relaxation of the glass in our DFT code, 6 runs (98 atoms): 384 to 1,051 s each on 16 vCPUs (AMD EPYC, Intel Xeon).", "levels of the glass in our DFT code, once with HSE06 and twice with dielectric-dependent PBE0, 6 runs (98 atoms): 467 to 2,624 s each on 16 vCPUs (AMD EPYC, Intel Xeon).", "melt and quench of the insulator on the channel with PET-MAD, 10 runs (270 atoms): 1,353 to 10,587 s each on 16 vCPUs (AMD EPYC).", "r²SCAN relaxation of the stack in our DFT code, 10 runs (270 atoms): 791 to 1,248 s each on 16 vCPUs (AMD EPYC, Intel Xeon)."]}